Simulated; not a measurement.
{"formula": "CuPdF5", "space_group": "Immm", "property": "band gap and magnetic moments under pressure", "method": {"name": "r²SCAN, from cells of slightly less and more volume with the shape and atoms relaxed, at 0 K", "program": "dft", "known_error": "In our tests of r²SCAN on nine mostly stiff crystals without moments, the gap's dE/d ln V was on average 1.0 eV from the measured one and its dE/dP 7 meV per GPa, though a soft crystal's error per GPa can be many times that, and those tests say nothing of a magnet's slopes."}, "notes": ["The remaining notes are on the crystal's structure and ground state.", "r²SCAN can choose the wrong magnetic order, or give one to a crystal that really has none."], "caution": "Some of these results are doubtful; see the notes after them.", "values": {"gap_slope_with_pressure_meV_per_GPa": null, "gap_slope_with_log_volume_eV": null, "least_direct_gap_slope_with_log_volume_eV": null, "log_moment_slope_with_log_volume": -0.7, "hydrostatic_bulk_modulus_GPa": 97.2}, "structure": {"cell": {"a": 3.61, "b": 6.396, "c": 7.91}, "sites": [["Cu", "2a", 0, 0, 0], ["Pd", "2c", 0.5, 0.5, 0], ["F", "2b", 0, 0.5, 0.5], ["F", "4g", 0, 0.3105, 0], ["F", "4i", 0, 0, 0.2537]], "relaxed_in": "r²SCAN", "starting_structure": "a calculated one from the Alexandria database"}, "ground_state": {"method": "r²SCAN", "program": "dft", "energy_above_hull_meV_per_atom": 63, "band_gap_eV": 0.07, "magnetic_order": "antiferromagnetic"}, "notes_on_the_results": {"notes": ["With 1% less and more volume (steps of 0.01 in ln V), and the shape and atoms relaxed, in the same magnetic order, the pressure changes by +1.00 and −0.94 GPa, which is a bulk modulus of 97.2 GPa. Each 1% of volume changes a by 0.11%, b by 0.58% and c by 0.31%.", "The r²SCAN gap falls under 0.05 eV, which counts as none, when squeezed, so no slope is given. From the squeezed cell to the stretched one, the conduction bands begin 0.047, 0.072 and 0.099 eV above the top of the valence bands.", "The integral of the spin density's size, which is 0.30 μB per atom, changes by +0.68% when squeezed and by −0.73% when stretched, so d ln m/d ln V is −0.70.", "Its elastic constants didn't settle whether the structure is mechanically stable, and these results are for it with its symmetry kept.", "The remaining notes are on the crystal's structure and ground state.", "In its magnetic order, a distortion shifts atoms by up to 0.01 Å, which is averaged out in the structure that is given.", "Without a U, the gap in r²SCAN of a compound with moments on an open d shell can be several times too narrow."]}, "run_times": {"this_property": ["r²SCAN relaxation in a fixed cell, 6 runs (28 atoms, 120 k-points, spin-polarised): from 26 s (1 step) to 46 s (5 steps) on 16 vCPUs (AMD EPYC), summing to 3.6 min.", "r²SCAN single point with band energies, 3 runs (28 atoms, 120 k-points, bands at 96 k-points, spin-polarised): 52 to 59 s each on 16 vCPUs (AMD EPYC), summing to 2.8 min.", "Together these used 1.7 vCPU-hours."]}}